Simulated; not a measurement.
{"formula": "BaTl3", "space_group": "Cmcm", "property": "optical response and colour of a metal", "method": {"name": "r²SCAN", "program": "dft", "known_error": "In our tests on 21 metals, its reflectance near 633 nm missed the measured one by 4 percentage points in the median, but by 19 to 28 in copper, TiN and AuAl₂, and in an earlier test by 38 in VN."}, "notes": ["The spectrum is that of independent particles, without local fields or spin–orbit coupling. The free electrons' damping isn't calculated, but taken as 0.1 eV. The transitions between bands are smeared by 0.1 eV, and their lifetimes, which would smooth peaks and dips, are left out.", "A reflectance is a flat surface's at normal incidence, and the colour is that of its mirror reflection in daylight. They and ε are means over polarisations. The film is free-standing and has that mean ε, and the sunlight is AM1.5G. The sphere is far smaller than the wavelength, and a value for a range is a mean over photon energy.", "The lowest plasmon is taken as the first energy at which ε₁ rises through zero with an ε₂ under 2, or under 5 if that zero is sharp. The strongest peak of energy loss can lie far higher. Over 8 eV ε₁ often grazes zero, so the plasmon can be many eV wide, and another zero could have counted. Its energy hasn't been tested against measurement."], "structure": {"cell": {"a": 7.119, "b": 14.141, "c": 5.248}, "sites": [["Ba", "4c", 0, 0.1911, 0.25], ["Tl", "4c", 0, 0.6253, 0.25], ["Tl", "8g", 0.2371, 0.9329, 0.25]], "relaxed_in": "r²SCAN", "starting_structure": "a calculated one from the Materials Cloud three-dimensional crystals database, as copied in the data set Massive Atomic Diversity"}, "values": {"unscreened_plasma_energy_of_free_electrons_eV": 4.34, "least_unscreened_plasma_energy_over_polarisations_eV": 1.69, "polarisation_of_plasmon_and_onset": "along c", "lowest_plasmon_eV": 9.38, "interband_onset_eV": null, "reflectance_percent": {"450 nm": 61, "550 nm": 64, "633 nm": 68, "650 nm": 68}, "permittivity_at_633_nm": {"ε1": -11, "ε2": 18}, "interband_ε2": {"0.5 eV": 48, "0.75 eV": 40, "1 eV": 42, "1.25 eV": 34, "1.5 eV": 27, "2 eV": 17, "3 eV": 11, "5 eV": 4.3}, "plasmonic_quality_−ε1/ε2_at_633_nm": 0.61, "colour_CIELAB": {"L*": 84, "a*": 1, "b*": 4, "C*": 4}, "sunlight_absorbed_by_an_opaque_piece_percent": 34, "daylight_through_a_10_nm_film_percent": 27, "width_of_hyperbolic_range_eV": 0.0, "absorption_of_a_small_sphere_in_water_um2_per_um3": {"400 to 700 nm": 17, "700 to 1350 nm": 3.6}, "mean_interband_ε2_from_800_to_2500_nm": 38}, "ground_state": {"method": "r²SCAN", "program": "dft", "energy_above_hull_meV_per_atom": 4, "magnetic_order": "none"}, "notes_on_the_results": {"notes": ["The free electrons' plasma energy is 4.34 eV (4.7 along a, 1.7 along b and 5.6 along c). The plasmon is given for light polarised along c, where the crystal conducts best. With the transitions between bands, the lowest plasmon lies at 9.38 eV, where that polarisation's ε₁ rises through zero and ε₂, with the free electrons' part, is 0.58.", "For light polarised along c, the ε₂ of the transitions between bands is already over 1 at 0.3 eV, the lowest energy that is looked at, so no onset is given. A clear window, in which it stays under 1 just above the plasmon, is looked for only where the plasmon lies under 5 eV.", "At 633 nm, by axis, ε is −15 + 17i along a, −0.65 + 23i along b and −18 + 16i along c. Depending on the polarisation, it reflects 72% along a, 56% along b and 76% along c, a contrast of 20 points.", "The absorption of a small sphere of it in water has no strong, clear peak between 0.5 and 5 eV, but rises to 127 μm² per μm³ by 5 eV. The sphere's plasmon needs ε₁ near −3.5 and a small ε₂.", "From 0.3 eV, the lowest energy that is looked at, to 1.83 eV, ε₁ is negative for one polarisation and positive for another, and that is the widest of several such stretches. But to count as hyperbolic it has to be larger in size than ε₂ in both, and no such range is 0.05 eV wide. Within that stretch it comes nearest at 0.77 eV, where ε is −18 + 53i along a, 19 + 26i along b and −39 + 53i along c."]}, "run_times": {"this_property": ["r²SCAN single point with independent-particle optics (8 atoms, 252 k-points, 81 empty bands): 26 min on 4 vCPUs (AMD EPYC)."]}}